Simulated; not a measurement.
{"formula": "CdSnAsP", "space_group": "Cc", "property": "Mössbauer parameters", "of": {"nucleus": "119Sn"}, "method": {"name": "r²SCAN+rVV10", "program": "dft", "known_error": "In our tests its isomer shifts missed 27 measured ones by 0.12 mm/s on average, and its splittings were typically a quarter off, and too large for tin(II)."}, "notes": ["The parameters are for atoms at rest. Velocities are for the γ ray of 23.87 keV. The splitting has the sign of eQVzz, for the excited level's tabulated quadrupole moment Q of −132 mb (Stone, IAEA, INDC(NDS)-0833, 2021).", "The isomer shift is against CaSnO₃ or SnO₂, from the density at the nucleus by a straight line that is fitted to the measured shifts of 27 sites. How well it ranks similar crystals hasn't been tested.", "Spin–orbit coupling is left out, which can move the gradients at and beside Sn. In our tests it moved some heavy elements' by next to nothing, and Bi's in Bi₂Se₃ by over half.", "Where the asymmetry is near 1, the signs and Vzz's axis say little."], "caution": "The crystal's structure or ground state is in some doubt; see the notes after the results.", "structure": {"cell": {"a": 8.501, "b": 8.502, "c": 7.228, "beta": 125.65}, "sites": [["Cd", "4a", 0, 0.1354, 0], ["Sn", "4a", 0.0113, 0.3777, 0.5008], ["As", "4a", 0.1341, 0.1243, 0.7497], ["P", "4a", 0.1296, 0.3808, 0.2514]], "relaxed_in": "r²SCAN+rVV10", "starting_structure": "a calculated one from the Open Quantum Materials Database"}, "values": {"sites": {"Sn": {"isomer_shift_mm_per_s": 1.7, "quadrupole_splitting_mm_per_s": -0.03, "Vzz_1e21_V_per_m2": 0.29, "asymmetry": 0.86, "Vzz_axis": "at 48° to its shortest bond (to P)"}}}, "ground_state": {"method": "r²SCAN+rVV10", "program": "dft", "energy_above_hull_meV_per_atom": 2, "magnetic_order": "none"}, "notes_on_the_results": {"notes": ["By Löwdin's projections, Sn's valence shell holds 1.27 s and 2.21 p electrons, of which the p orbital along the axis of Vzz holds 0.74 electrons, and the two across it 0.73 each on average. These counts move charge from anions to cations, so they compare only between sites with like neighbours, and to about 0.03 electron. In our tests an imbalance of under 0.2 electron followed the gradient poorly. In a few test crystals an s electron was worth about +3.6 mm/s of shift, and a p electron −0.4.", "The remaining notes are on the crystal's structure and ground state.", "In r²SCAN+rVV10, a gap as narrow as this crystal's is often half the real one, or less."]}, "run_times": {"this_property": ["r²SCAN+rVV10 single point with electric field gradients (8 atoms, 180 k-points): 26 s on 4 vCPUs (AMD EPYC).", "r²SCAN+rVV10 single point (8 atoms, 180 k-points): 38 s on 4 vCPUs (AMD EPYC).", "Together these used 4.3 vCPU-minutes."]}}